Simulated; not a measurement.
{"molecule": "Cr(acac)3", "what": "How tris(acetylacetonato)chromium ionises, takes up an electron and breaks into ions, in the gas", "formula": "C15H21CrO6", "ligands": {"acac": "acetylacetonato"}, "about": "Each species is calculated as one molecule in vacuum, in its lowest form found. Molecules are chosen to fill series, and some have never been made.", "series": ["The ions of M(acac)3, in the gas", "The ions of CrX3, in the gas", "The ions of Cr(acac)ₙ, in the gas", "Ions by the loss of acac from M(acac)3, in the gas", "Ions by the loss of X from CrX3, in the gas", "Ions by the loss of acac from Cr(acac)ₙ, in the gas"], "method": {"program": "PySCF 2.15.1, with density fitting. Our own code converges most of its orbitals, by direct minimisation, moves the atoms, and does some of its sums in a faster order.", "structures": "Relaxed in ωB97X-D3(BJ) and def2-TZVP (def2-SVP on C and H past 12 atoms), with core potentials beyond Kr, and with diffuse s and p functions for an anion. Differences of its forces gave the harmonic vibrations. Hirshfeld's charges and spins rest on spherical, spin-restricted Hartree–Fock atoms in their ground configurations, with fractional fillings.", "search": "A neutral's shapes, conformers and spins were searched with the learned potential OrbMol-v2, and then with DFT. Each ion was relaxed in its likely spins, first in def2-SVP, from the neutral's structure, from forms that the potential proposed and, with up to 8 atoms, from stretched and bent ones. It's the lowest form that any start reached, even if its bonds changed. Other isomers weren't searched for, and may lie lower.", "energies": "Differences of single points on those structures, with all electrons and scalar relativity (X2C), in x2c-TZVPPall with diffuse s, p and d functions (on H, x2c-TZVPall with a diffuse s). Each electronic state is the lowest found in ωB97X-D3(BJ), and the other methods start from it. Open shells are unrestricted, and so is a singlet where that was found to lower it. The main method is ωB97M-V, whose VV10 term is added after convergence, and B2GP-PLYP is a double hybrid. Each species has the spin that is lowest in ωB97M-V, unless all three other functionals put another lower. PBE0, and r²SCAN more so, tend to spread a hole or an extra electron too widely, which makes such ions too stable. An anion counts only if it holds its electron, in ωB97M-V and at its own structure, since the energy of one that doesn't depends on the basis.", "shared_terms": "Every method's value includes the same spin–orbit shift, from two-component X2C with Boettger's screening, in a split-valence basis, with 30% exact and 70% non-collinear Slater exchange, whose spin part is scaled where a transition metal's spin would otherwise change. In tests that scaling itself lowered a state by up to 0.14 eV (2% of an ionisation energy), and which states had it isn't recorded. The shift can also miss much of a degenerate level's lowering, which matters most in small radicals of heavy metals. Adiabatic values and thresholds are for 0 K, with the same unscaled zero-point energies. Vertical ones have none. An affinity is positive where the anion lies below the neutral.", "neutrals_whose_search_was_refined_in_PBE0-D3(BJ)_in_dft": ["Cr(acac)3", "Cr(acac)2", "acac"]}, "checks_against_measurements": ["On 24 measured vertical ionisation energies of transition metals' compounds (d⁰ and d¹⁰ halides and oxides, metallocenes and two carbonyls), ωB97M-V is off by a mean of 0.22 eV (2.3%), which passes the limit of 5% that was set beforehand, as do its trends. It had no case like this one, so this counts as unchecked.", "On 23 measured adiabatic ionisation energies of transition metals' compounds (small oxides, carbonyls, Cp compounds and three monofluorides), ωB97M-V is off by a mean of 0.22 eV (2.9%), which passes the limit of 5% that was set beforehand, as do its trends. It had no case like this one, so this counts as unchecked.", "On 36 measured adiabatic electron affinities of transition metals' compounds (mostly oxides and carbonyls, with only two halides), ωB97M-V is off by a mean of 0.20 eV (9.8%), which passes the limit of 12% that was set beforehand, as do its trends. It had no case like this one, so this counts as unchecked.", "On 14 measured vertical detachment energies (two thirds of them of metal halides' closed-shell anions), ωB97M-V is off by a mean of 0.13 eV (2.7%), but that is too few to judge. It gave no value for 1 more. Its mean signed error is -2.0%, and its largest is 0.22 eV. Its differences between related molecules are 17% off, and 5 of the 5 that are clearly not zero have the right sign. The other methods' mean errors are PBE0-D3(BJ) 11.1% on 14, r²SCAN-D4 15.0% on 14, B2GP-PLYP-D3(BJ) 5.4% on 14, CCSD(T) 1.2% on 14.", "On 16 measured thresholds of dissociative ionisation (of halomethanes, three hydrides and three carbonyls), ωB97M-V is off by a mean of 0.25 eV (2.1%), which passes the limit of 3% that was set beforehand, as do its trends. It had no case like this one, so this counts as unchecked.", "Vertical affinities and the other thresholds have no check of their own."], "check_of_the_search": "120 of these molecules, of up to 25 atoms, were drawn at random and calculated again from other starts, with twice the search. Of 63 main-group ones, 59 kept their ionisation energies and adiabatic affinity within 0.05 eV (about 0.5% of an ionisation energy), and in 1 a value changed by over 0.2 eV or only one search found the ion. Of 57 with a transition metal, 54 kept their ionisation energies and adiabatic affinity within 0.05 eV (about 0.5% of an ionisation energy), and in none a value changed by over 0.2 eV or only one search found the ion.", "check_in_a_second_code": "Psi4 1.11 repeated ωB97M-V's single points for 56 small molecules drawn at random, from its own first guess and with no search for the electronic state. Of 99 adiabatic ionisation energies and affinities, 88 agree within 0.02 eV (about 0.2% of an ionisation energy, or 1% of an affinity), and 9 differ by over 0.1 eV. In 8 of those Psi4's total energies are the higher, as they would be if it stopped in a higher state. The median difference is 0.3 meV. ", "doubts": ["Some of these results are doubtful; see the notes after them."], "ionisation": {"vertical_ionisation_energy": {"eV": {"ωB97M-V": 7.92, "PBE0-D3(BJ)": 7.49, "r²SCAN-D4": 7.01, "B2GP-PLYP-D3(BJ)": 8.07}, "agreement": "They agree on its sign, and span 1.06 eV (13% of ωB97M-V's).", "of_which_eV": {"spin–orbit": 0.0}}, "adiabatic_ionisation_energy": {"eV": {"ωB97M-V": 7.51, "PBE0-D3(BJ)": 7.4, "r²SCAN-D4": 7.1, "B2GP-PLYP-D3(BJ)": 7.58}, "agreement": "They agree on its sign, and span 0.48 eV (6% of ωB97M-V's).", "of_which_eV": {"zero-point": -0.04, "spin–orbit": 0.0}}, "the_ion's_relaxation_from_the_neutral's_structure_in_ωB97M-V_eV": -0.37, "the_orbital_that_is_emptied_in_ωB97M-V": {"percent_on": {"C 2p": 48, "O 2p": 39, "Cr 3d": 9}, "rms_radius_Å": 1.9, "without_that_electron_it_is_a": "triplet"}}, "attachment": {"vertical_electron_affinity": {"eV": {"ωB97M-V": 0.02, "PBE0-D3(BJ)": 0.39, "r²SCAN-D4": 0.63, "B2GP-PLYP-D3(BJ)": -0.38}, "agreement": "They disagree on its sign, and span 1.01 eV.", "of_which_eV": {"spin–orbit": 0.0}}, "adiabatic_electron_affinity": {"eV": {"ωB97M-V": 0.41, "PBE0-D3(BJ)": 0.29, "r²SCAN-D4": -0.01, "B2GP-PLYP-D3(BJ)": 0.39}, "agreement": "They leave its sign open, as one is within 0.05 eV of zero, and span 0.42 eV (102% of ωB97M-V's).", "of_which_eV": {"zero-point": 0.16, "spin–orbit": 0.0}}, "anion's_vertical_detachment_energy": {"eV": {"ωB97M-V": 2.03, "PBE0-D3(BJ)": 1.91, "r²SCAN-D4": 1.58, "B2GP-PLYP-D3(BJ)": 2.11}, "agreement": "They agree on its sign, and span 0.53 eV (26% of ωB97M-V's).", "of_which_eV": {"spin–orbit": 0.0}}, "the_ion's_relaxation_from_the_neutral's_structure_in_ωB97M-V_eV": -0.23, "the_extra_electron's_orbital_in_the_relaxed_anion_in_ωB97M-V": {"percent_on": {"Cr 3d": 72, "O 2p": 16, "C 2p": 4}, "rms_radius_Å": 1.5, "without_that_electron_it_is_a": "quartet"}}, "breaking": {"a_threshold_is": "The least energy that an electron has to bring, for two parts at rest in their lowest forms. An ion can appear later than that, since no barrier or rate of breaking is calculated, and attachment happens only at the molecule's resonances, which aren't calculated either. A negative threshold means that the step gives out energy. To break a bond into neutrals or an ion pair, an electron usually has to excite the molecule first, which can take several eV more than the energy given. Only the breaks that are listed were calculated, and another, such as one within a ligand or the loss of H2 or HX, may need less.", "breaks": [{"parts": [{"species": "Cr(acac)2", "name": "bis(acetylacetonato)chromium", "spins": {"Cr(acac)2": "quintet", "Cr(acac)2⁺": "quartet", "Cr(acac)2⁻": "quartet"}, "in_ωB97M-V_eV": {"adiabatic ionisation energy": 6.59, "adiabatic electron affinity": 0.09}}, {"species": "acac", "name": "the neutral radical of the acetylacetonato ligand", "spins": {"acac": "doublet", "acac⁺": "singlet", "acac⁻": "singlet"}, "in_ωB97M-V_eV": {"adiabatic ionisation energy, to acac⁺ (rearranged)": 8.28, "adiabatic electron affinity": 2.71}, "notes": ["acac⁺ has 1 new O–C contact at a bonding distance (1.54 Å).", "In the search's def2-SVP, the lowest form with the neutral's bonds is a triplet 1.3 eV higher, which may not be a minimum."]}], "thresholds": [{"bond dissociation energy at 0 K": "Cr(acac)3 → Cr(acac)2 + acac", "eV": {"ωB97M-V": 3.26, "PBE0-D3(BJ)": 3.19, "r²SCAN-D4": 3.61, "B2GP-PLYP-D3(BJ)": 3.38}, "agreement": "They agree on its sign, and span 0.42 eV (13% of ωB97M-V's).", "of_which_eV": {"zero-point": -0.16, "spin–orbit": 0.0}}, {"dissociative ionisation": "e⁻ + Cr(acac)3 → Cr(acac)2⁺ + acac + 2 e⁻", "eV": {"ωB97M-V": 9.84, "PBE0-D3(BJ)": 9.62, "r²SCAN-D4": 9.77, "B2GP-PLYP-D3(BJ)": 9.96}, "agreement": "They agree on its sign, and span 0.34 eV (3% of ωB97M-V's).", "of_which_eV": {"zero-point": -0.15, "spin–orbit": 0.0}, "dissociation_energy_of_Cr(acac)3⁺_into_these_in_ωB97M-V_eV": 2.34}, {"dissociative ionisation": "e⁻ + Cr(acac)3 → Cr(acac)2 + acac⁺ (rearranged) + 2 e⁻", "eV": {"ωB97M-V": 11.54, "PBE0-D3(BJ)": 11.56, "r²SCAN-D4": 12.03, "B2GP-PLYP-D3(BJ)": 11.7}, "agreement": "They agree on its sign, and span 0.49 eV (4% of ωB97M-V's).", "of_which_eV": {"zero-point": -0.14, "spin–orbit": 0.0}, "dissociation_energy_of_Cr(acac)3⁺_into_these_in_ωB97M-V_eV": 4.03}, {"dissociative attachment": "e⁻ + Cr(acac)3 → Cr(acac)2⁻ + acac", "eV": {"ωB97M-V": 3.16, "PBE0-D3(BJ)": 2.94, "r²SCAN-D4": 3.13, "B2GP-PLYP-D3(BJ)": 3.38}, "agreement": "They agree on its sign, and span 0.44 eV (14% of ωB97M-V's).", "of_which_eV": {"zero-point": -0.27, "spin–orbit": 0.0}, "dissociation_energy_of_Cr(acac)3⁻_into_these_in_ωB97M-V_eV": 3.57}, {"dissociative attachment": "e⁻ + Cr(acac)3 → Cr(acac)2 + acac⁻", "eV": {"ωB97M-V": 0.54, "PBE0-D3(BJ)": 0.51, "r²SCAN-D4": 0.9, "B2GP-PLYP-D3(BJ)": 0.57}, "agreement": "They agree on its sign, and span 0.39 eV (72% of ωB97M-V's).", "of_which_eV": {"zero-point": -0.15, "spin–orbit": 0.0}, "dissociation_energy_of_Cr(acac)3⁻_into_these_in_ωB97M-V_eV": 0.95}, {"ion pair": "e⁻ + Cr(acac)3 → Cr(acac)2⁺ + acac⁻ + e⁻", "eV": {"ωB97M-V": 7.13, "PBE0-D3(BJ)": 6.94, "r²SCAN-D4": 7.06, "B2GP-PLYP-D3(BJ)": 7.15}, "agreement": "They agree on its sign, and span 0.21 eV (3% of ωB97M-V's).", "of_which_eV": {"zero-point": -0.14, "spin–orbit": 0.0}}]}], "notes": ["In ωB97M-V the lowest dissociative ionisation here is e⁻ + Cr(acac)3 → Cr(acac)2⁺ + acac + 2 e⁻, at 9.84 eV. It's the lowest in the other methods too.", "In ωB97M-V the lowest dissociative attachment here is e⁻ + Cr(acac)3 → Cr(acac)2 + acac⁻, at 0.54 eV. It's the lowest in the other methods too."]}, "structures": [{"species": "Cr(acac)3", "spin": "quartet", "⟨S²⟩_in_ωB97M-V": 3.77, "in_ωB97X-D3(BJ)": {"parts": [{"part": "Cr", "count": 1, "Hirshfeld_charge_e": 0.6, "Hirshfeld_spin": 2.76}, {"part": "acac", "count": 3, "distances_Å": {"Cr–O": [1.969, 1.969]}, "Hirshfeld_charge_e": -0.2, "Hirshfeld_spin": 0.08}], "angles_degrees": {"O–Cr–O": [89, 90, 91, 179]}, "zero_point_energy_eV": 9.338, "atoms_Å": "Cr 0.000 0.000 0.000; C -3.692 -1.033 1.880; C -2.517 -0.178 1.468; O -1.645 -0.770 0.761; C -2.458 1.166 1.875; C -1.408 2.040 1.543; C -1.433 3.464 2.043; O -0.398 1.738 0.835; H -3.319 -1.911 2.427; H -4.194 -1.402 0.973; H -4.413 -0.488 2.503; H -3.272 1.553 2.487; H -0.532 3.641 2.650; H -1.384 4.146 1.180; H -2.327 3.687 2.639; C 1.185 -3.897 -1.279; C 1.059 -2.695 -0.375; O 0.403 -1.723 -0.864; C 1.649 -2.718 0.901; C 1.581 -1.652 1.816; C 2.256 -1.777 3.160; O 0.984 -0.549 1.616; H 0.176 -4.266 -1.520; H 1.774 -4.706 -0.826; H 1.653 -3.585 -2.225; H 2.191 -3.615 1.199; H 2.749 -2.748 3.296; H 2.998 -0.970 3.259; H 1.506 -1.629 3.951; C 3.226 1.711 -2.212; C 1.818 1.265 -1.902; O 1.661 0.738 -0.758; C 0.802 1.454 -2.856; C -0.542 1.095 -2.651; C -1.559 1.355 -3.736; O -1.006 0.555 -1.599; H 3.538 2.448 -1.457; H 3.901 0.846 -2.123; H 3.320 2.150 -3.214; H 1.070 1.917 -3.805; H -2.361 1.990 -3.329; H -2.017 0.397 -4.028; H -1.120 1.837 -4.620"}}, {"species": "Cr(acac)3⁺", "spin": "triplet", "⟨S²⟩_in_ωB97M-V": 2.99, "spins_relaxed": ["singlet", "triplet", "quintet"], "electronic_energies_of_other_low_spins_over_this_one_eV": {"quintet": {"ωB97M-V": 0.08, "PBE0-D3(BJ)": 0.14, "r²SCAN-D4": 0.39, "B2GP-PLYP-D3(BJ)": 0.05}}, "starts_relaxed": {"by the learned potential": 60, "by DFT": 6}, "in_ωB97X-D3(BJ)": {"parts": [{"part": "Cr", "count": 1, "Hirshfeld_charge_e": 0.61, "Hirshfeld_spin": 2.72}, {"part": "acac", "count": 1, "distances_Å": {"Cr–O": [2.057, 2.061]}, "Hirshfeld_charge_e": 0.53, "Hirshfeld_spin": -0.9}, {"part": "acac", "count": 1, "distances_Å": {"Cr–O": [1.905, 1.929]}, "Hirshfeld_charge_e": -0.06, "Hirshfeld_spin": 0.1}, {"part": "acac", "count": 1, "distances_Å": {"Cr–O": [1.91, 1.95]}, "Hirshfeld_charge_e": -0.08, "Hirshfeld_spin": 0.08}], "angles_degrees": {"O–Cr–O": [86, 90, 91, 92, 175, 176, 177]}, "zero_point_energy_eV": 9.3, "atoms_Å": "Cr 0.000 0.000 0.000; C -4.094 -0.704 1.320; C -2.783 -0.020 1.082; O -1.779 -0.676 0.781; C -2.734 1.437 1.239; C -1.502 2.230 1.314; C -1.609 3.638 1.817; O -0.406 1.762 0.990; H -3.973 -1.791 1.230; H -4.825 -0.349 0.576; H -4.487 -0.447 2.316; H -3.680 1.956 1.419; H -0.615 4.100 1.853; H -2.267 4.215 1.147; H -2.068 3.651 2.818; C 1.299 -3.613 -1.683; C 1.158 -2.526 -0.656; O 0.262 -1.644 -0.925; C 1.948 -2.527 0.500; C 1.785 -1.617 1.559; C 2.592 -1.759 2.818; O 0.953 -0.644 1.548; H 0.334 -4.132 -1.787; H 2.079 -4.338 -1.420; H 1.530 -3.156 -2.658; H 2.679 -3.325 0.619; H 3.261 -2.628 2.791; H 3.185 -0.842 2.961; H 1.908 -1.844 3.676; C 3.177 1.413 -2.350; C 1.760 1.092 -1.971; O 1.595 0.736 -0.751; C 0.724 1.209 -2.913; C -0.635 1.053 -2.609; C -1.683 1.297 -3.659; O -1.084 0.718 -1.454; H 3.547 2.218 -1.697; H 3.804 0.528 -2.161; H 3.272 1.717 -3.400; H 0.989 1.509 -3.926; H -2.408 2.036 -3.284; H -2.231 0.358 -3.834; H -1.254 1.650 -4.605"}}, {"species": "Cr(acac)3⁻", "spin": "quintet", "⟨S²⟩_in_ωB97M-V": 6.01, "spins_relaxed": ["singlet", "triplet", "quintet"], "electronic_energies_of_other_low_spins_over_this_one_eV": {"triplet": {"ωB97M-V": 0.1, "PBE0-D3(BJ)": -0.14, "r²SCAN-D4": -0.63, "B2GP-PLYP-D3(BJ)": 0.17, "note": "This is a mixture of spins (⟨S²⟩ is 2.83 in ωB97M-V), so the pure triplet's gap may differ much."}}, "starts_relaxed": {"by the learned potential": 60, "by DFT": 6}, "in_ωB97X-D3(BJ)": {"parts": [{"part": "Cr", "count": 1, "Hirshfeld_charge_e": 0.48, "Hirshfeld_spin": 3.63}, {"part": "acac", "count": 2, "distances_Å": {"Cr–O": [2.058, 2.383]}, "Hirshfeld_charge_e": -0.53, "Hirshfeld_spin": 0.12}, {"part": "acac", "count": 1, "distances_Å": {"Cr–O": [2.042, 2.043]}, "Hirshfeld_charge_e": -0.41, "Hirshfeld_spin": 0.13}], "angles_degrees": {"O–Cr–O": [81, 85, 88, 90, 91, 96, 99, 160, 179]}, "zero_point_energy_eV": 9.182, "atoms_Å": "Cr 0.000 0.000 0.000; C -2.067 -3.303 1.811; C -1.801 -1.831 1.536; O -1.233 -1.591 0.432; C -2.179 -0.885 2.505; C -2.036 0.529 2.365; C -2.447 1.396 3.553; O -1.599 1.126 1.362; H -1.096 -3.821 1.858; H -2.630 -3.729 0.965; H -2.622 -3.473 2.745; H -2.625 -1.260 3.429; H -1.533 1.829 3.993; H -3.070 2.230 3.195; H -2.987 0.836 4.332; C 1.506 -1.502 3.732; C 1.425 -1.421 2.216; O 1.017 -0.312 1.764; C 1.779 -2.551 1.460; C 1.794 -2.607 0.032; C 2.148 -3.945 -0.614; O 1.539 -1.663 -0.740; H 2.117 -0.664 4.104; H 1.929 -2.453 4.090; H 0.488 -1.376 4.135; H 2.074 -3.451 2.005; H 2.528 -4.687 0.105; H 1.238 -4.344 -1.091; H 2.893 -3.779 -1.406; C -1.660 1.187 -3.844; C -0.752 1.214 -2.626; O -0.977 0.324 -1.765; C 0.250 2.207 -2.548; C 1.155 2.332 -1.469; C 2.187 3.446 -1.508; O 1.194 1.595 -0.451; H -1.568 0.205 -4.332; H -2.704 1.292 -3.509; H -1.426 1.980 -4.568; H 0.332 2.920 -3.371; H 3.192 2.999 -1.447; H 2.055 4.082 -0.618; H 2.115 4.064 -2.414"}}], "notes_on_the_results": {"doubts": ["The quintet of Cr(acac)3⁺ lies too close to its triplet to be sure of its spin.", "In ωB97M-V, Cr(acac)3⁺ is a mixture of spins (⟨S²⟩ is 2.99, against 2.00 for a pure triplet), and no energy is corrected for that.", "The methods disagree on the spin of Cr(acac)3⁻: the triplet is lower in PBE0-D3(BJ) and r²SCAN-D4, by up to 0.63 eV. The relaxed Cr(acac)3⁻ is taken as the quintet in every method.", "In ωB97M-V, Cr(acac)2⁻ is a mixture of spins (⟨S²⟩ is 4.66, against 3.75 for a pure quartet), and no energy is corrected for that.", "In ωB97M-V, Cr(acac)3⁺ at the neutral's structure is a mixture of spins (⟨S²⟩ is 2.88, against 2.00 for a pure triplet), and no energy is corrected for that.", "In ωB97M-V, Cr(acac)3⁻ at the neutral's structure is a mixture of spins (⟨S²⟩ is 2.45, against 2.00 for a pure triplet), and no energy is corrected for that.", "In B2GP-PLYP-D3(BJ), Cr(acac)3⁻ at the neutral's structure slid away from the electronic state that it started in.", "In r²SCAN-D4 the adiabatic ionisation energy is above the vertical one, by up to 0.12 eV in electronic energy, which a method's own lowest structures and states couldn't give. These are single points on ωB97X-D3(BJ)'s, so at least one of the two values is poor there.", "In PBE0-D3(BJ) and r²SCAN-D4 the vertical affinity is above the adiabatic one, by up to 0.79 eV in electronic energy, which a method's own lowest structures and states couldn't give. These are single points on ωB97X-D3(BJ)'s, so at least one of the two values is poor there."]}, "run_times": ["ωB97X-D3(BJ) relaxations of a neutral species, with its vibrations, and its single points in four functionals and with spin–orbit coupling, and its ions at that structure, its Hartree–Fock orbitals and its dipole in small fields, in PySCF (43 atoms): 23,290 s on 32 vCPUs (AMD EPYC).", "search over the ions' shapes, conformers and spins, with the learned potential OrbMol-v2, 3 runs (14 to 43 atoms): 151 to 1,014 s each on 4 vCPUs (AMD EPYC).", "ωB97X-D3(BJ) relaxations of a cation, with its vibrations, and its single points in four functionals and with spin–orbit coupling, in PySCF (43 atoms): 14,589 s on 32 vCPUs (AMD EPYC).", "ωB97X-D3(BJ) relaxations of an anion, with its vibrations, and its single points in four functionals and with spin–orbit coupling, in PySCF (43 atoms): 23,314 s on 32 vCPUs (Intel Xeon).", "ωB97X-D3(BJ) relaxations of a neutral species, with its vibrations, and its single points in four functionals and with spin–orbit coupling, and its ions at that structure, its Hartree–Fock orbitals and its dipole in small fields, in PySCF (29 atoms): 4,552 s on 16 vCPUs (AMD EPYC).", "ωB97X-D3(BJ) relaxations of a cation, with its vibrations, and its single points in four functionals and with spin–orbit coupling, in PySCF (29 atoms): 3,879 s on 16 vCPUs (AMD EPYC).", "ωB97X-D3(BJ) relaxations of an anion, with its vibrations, and its single points in four functionals and with spin–orbit coupling, in PySCF (29 atoms): 6,366 s on 16 vCPUs (AMD EPYC).", "ωB97X-D3(BJ) relaxations of a neutral species, with its vibrations, and its single points in four functionals and with spin–orbit coupling, and its ions at that structure, its Hartree–Fock orbitals and its dipole in small fields, in PySCF (14 atoms): 653 s on 8 vCPUs (AMD EPYC).", "ωB97X-D3(BJ) relaxations of a cation, with its vibrations, and its single points in four functionals and with spin–orbit coupling, in PySCF (14 atoms): 431 s on 8 vCPUs (AMD EPYC).", "ωB97X-D3(BJ) relaxations of an anion, with its vibrations, and its single points in four functionals and with spin–orbit coupling, in PySCF (14 atoms): 517 s on 8 vCPUs (Intel Xeon)."]}